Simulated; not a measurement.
{"formula": "KGdSiTe4", "space_group": "P2_1", "property": "relaxed structure and formation energy", "method": {"name": "r²SCAN+rVV10", "program": "dft"}, "notes": ["A learned potential took the relaxation's first steps, and DFT finished it. No distortion of lower symmetry was looked for, except any that an order of spins or orbitals brings, so the crystal may be unstable against one.", "The values with spin–orbit coupling rest on a further run, with no atom moved and the spins started along c. All the others leave it out.", "The hull is built from a list of measured and predicted phases of these elements, in the same method. Most of those were relaxed by a learned potential and then loosely by DFT, which in a few left the potential's cell as it was.", "A label such as Te1 counts that element's sites, in the structure's order.", "Our list of phases has no other structure of this formula, so none was compared.", "The gap in r²SCAN+rVV10 is typically 20 to 30% too narrow, by our tests.", "With spin–orbit coupling a gap in r²SCAN+rVV10 is usually too narrow, so it needn't be nearer the real one than the gap without.", "r²SCAN+rVV10 can choose the wrong magnetic order, or give one to a crystal that really has none."], "caution": "Some of these results are doubtful; see the notes after them.", "structure": {"cell": {"a": 7.189, "b": 7.546, "c": 9.318, "beta": 107.84}, "sites": [["K", "2a", 0.2381, 0, 0.0578], ["Gd", "2a", 0.2332, 0.9982, 0.5533], ["Si", "2a", 0.2187, 0.4597, 0.3224], ["Te", "2a", 0.0124, 0.735, 0.2865], ["Te", "2a", 0.0395, 0.7222, 0.731], ["Te", "2a", 0.4185, 0.4539, 0.1473], ["Te", "2a", 0.432, 0.3945, 0.585]], "relaxed_in": "r²SCAN+rVV10", "before_relaxation": {"source": "a guess, made by putting other elements into another crystal's structure, and relaxing or resizing it with learned potentials", "space_group": "P2_1", "cell": {"a": 7.268, "b": 7.637, "c": 9.69, "beta": 108.02}, "sites": [["K", "2a", 0.2423, 0, 0.0595], ["Gd", "2a", 0.2308, 0.996, 0.5505], ["Si", "2a", 0.224, 0.4623, 0.3284], ["Te", "2a", 0.012, 0.7304, 0.2927], ["Te", "2a", 0.0302, 0.7254, 0.7226], ["Te", "2a", 0.4225, 0.4565, 0.1601], ["Te", "2a", 0.4334, 0.3973, 0.582]]}}, "values": {"formation_energy_eV_per_atom": -0.964, "energy_above_hull_meV_per_atom": 10, "cohesive_energy_eV_per_atom": 3.83, "band_gap_eV": 1.43, "gap_is_direct": false, "least_direct_gap_eV": 1.45, "density_g_per_cm3": 5.07, "volume_Å3_per_atom": 34.37, "magnetic_order": "ferromagnetic", "kind_of_order_is_decided_in_this_method": false, "net_moment_μB_per_formula_unit": 7.0, "formation_energy_with_spin_orbit_eV_per_atom": -0.956, "band_gap_with_spin_orbit_eV": 1.19, "dimensions_of_bonding": 3, "is_polar": true, "nearest_neighbours_Å": {"Si–Te": 2.48, "Gd–Te": 3.14, "K–Te": 3.54}, "neighbours": {"K": "7 Te at 3.54 to 3.67 Å [1 more Te at 4.32 Å]", "Gd": "7 Te at 3.14 to 3.29 Å", "Si": "4 Te (1 at 2.48, 2 at 2.51 and 1 at 2.52 Å) [SiTe₄ tetrahedron, angles 101 to 117°]", "Te1 and Te2": "1 Si at 2.51 to 2.52 Å, 2 Gd at 3.19 to 3.25 Å and 2 K at 3.61 to 3.65 Å", "Te3": "1 Si at 2.48 Å, 1 Gd at 3.14 Å and 2 K at 3.57 and 3.67 Å", "Te4": "1 Si at 2.51 Å, 2 Gd at 3.16 and 3.29 Å and 1 K at 3.54 Å"}, "shortest_distances_of_other_pairs_Å": {"Gd–Si": 3.76}, "lowest_mixture_of_other_formulas": [{"formula": "KGdTe2", "space_group": "R-3m", "share_of_atoms": 0.429, "formation_energy_eV_per_atom": -1.638, "structure_is_from": "the Materials Project"}, {"formula": "Si2Te3", "space_group": "P1", "share_of_atoms": 0.268, "formation_energy_eV_per_atom": -0.097, "structure_is_from": "our own calculations"}, {"formula": "K2Si2Te5", "space_group": "C2/c", "share_of_atoms": 0.161, "formation_energy_eV_per_atom": -0.562, "structure_is_by_analogy": true}, {"formula": "GdTe3", "space_group": "Cmcm", "share_of_atoms": 0.143, "formation_energy_eV_per_atom": -1.089, "structure_is_by_analogy": true}], "energy_above_that_mixture_meV_per_atom": 10}, "notes_on_the_results": {"notes": ["Another state ties with parallel spins, which are shown by convention.", "The lowest orders that were compared lie within 1 meV per magnetic atom of each other, so in this method the crystal would order only below about 10 K, if at all, unless other pairs of spins couple more strongly.", "Through its 7 Te, Gd shares edges with 2 Gd and 3 Si, and corners with 2 Gd and 1 Si. Through its 4 Te, Si shares edges with 3 Gd, and a corner with 1 Gd. That count leaves out K.", "The formation energy is relative to bcc K, ferromagnetic hcp Gd, diamond Si and trigonal Te.", "The magnetic order is undecided, since the lowest states are too close to rank with confidence.", "The gap depends on the order: in r²SCAN+rVV10 and on the same k-points, another state, with opposed spins and no net moment, has a gap that is 0.10 eV wider.", "The band gap runs from the top of the valence bands at Γ in the minority spin to the bottom of the conduction bands at Γ in the other. The least direct gap within one spin lies at Γ."], "on_the_method": {"known_error": "On compounds with a large volume per atom in our tests, it missed measured formation enthalpies by 0.06 eV per atom and volumes by 1.7% on average. Its competing phases and elements may have used any of our builds. Put on one zero, their energies agreed within 0.13 meV per atom in nine of ten, but about one magnetic run in fifty ended in another state."}}, "run_times": {"relaxation_and_ground_state": ["The learned potential PET-OMat, first guess at the structure, which DFT may not use (14 atoms): 10 s on 4 vCPUs (AMD EPYC).", "r²SCAN+rVV10 single point, 13 runs (spin-polarised): from 6 s (14 atoms, 18 k-points, light settings) to 71 s (28 atoms, 48 k-points) on 16 vCPUs, summing to 4.9 min.", "r²SCAN+rVV10 single point, 5 runs (14 atoms, spin-polarised, light settings): from 36 s (16 k-points) to 40 s (18 k-points) on 4 vCPUs (Intel Xeon), summing to 3.2 min.", "r²SCAN+rVV10 relaxation (14 atoms, 24 k-points, spin-polarised, 9 steps): 54 s on 16 vCPUs (Intel Xeon).", "r²SCAN+rVV10 single point with band energies, 3 runs (14 atoms, spin-polarised): from 10 s (18 k-points, bands at 14 k-points) to 84 s (96 k-points, bands at 75 k-points) on 16 vCPUs, summing to 2.8 min.", "r²SCAN+rVV10+SOC single point with band energies, 2 runs (14 atoms, 18 k-points): 31 s (bands at 14 k-points) and 49 s (with a search for the band edges over many further k-points) on 16 vCPUs.", "Together these used 2.9 vCPU-hours."]}}